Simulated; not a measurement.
{"formula": "RhSb", "space_group": "P6_3/mmc", "property": "band gap", "method": {"name": "HSE06, without phonons or spin–orbit coupling, but for the values that name the coupling", "program": "dft", "known_error": "In our tests HSE06 closed several narrow gaps, of up to 0.3 eV, and an optical one of 0.75 eV. A zero can also be false where the real crystal has a lower symmetry."}, "values": {"band_gap_eV": 0.0, "band_gap_with_spin_orbit_eV": 0.0}, "structure": {"cell": {"a": 3.982, "c": 5.583}, "sites": [["Rh", "2a", 0, 0, 0], ["Sb", "2c", "1/3", "2/3", 0.25]], "relaxed_in": "r²SCAN", "starting_structure": "a calculated one from the Open Quantum Materials Database"}, "ground_state": {"method": "r²SCAN", "program": "dft", "energy_above_hull_meV_per_atom": 8, "band_gap_eV": 0.0, "band_gap_with_spin_orbit_eV": 0.0, "magnetic_order": "none"}, "notes_on_the_results": {"notes": ["When HSE06 is made self-consistent with spin–orbit coupling, there is still no gap.", "The remaining notes are on the crystal's structure and ground state.", "The crystal lies 8 meV per atom above another structure of this formula, a measured one (COD 9009911) in space group Pnma."]}, "run_times": {"this_property": ["HSE06 single point with band energies (4 atoms, 245 k-points, bands at 7 k-points): 22 s on 16 vCPUs (AMD EPYC).", "r²SCAN+SOC single point with band energies (4 atoms, 486 k-points, with a search for the band edges over many further k-points): 7 s on 16 vCPUs (AMD EPYC).", "HSE06+SOC single point with band energies (4 atoms, 245 k-points, bands at 4 k-points): 94 s on 16 vCPUs (AMD EPYC).", "Together these used 33 vCPU-minutes."]}}